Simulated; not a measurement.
{"material": "amorphous SiO₂/largely crystalline HfO₂ with an oxide layer of 50% Gd and 50% Ge", "family": "dipole layers between amorphous silica and largely crystalline hafnia", "design": {"dopant": "Ge", "codopant": "Gd", "share": 50}, "added_cations_1e14_per_cm2": {"Gd": 3.63, "Ge": 3.63}, "method": "Learned potentials made this structure. NEP89 quenched the two films, and PET-MAD relaxed them, and then, with every mass set to 25 u, melted the middle of the stack at 5000 K, held it at 3200 K for 4.5 ps, cooled it to 1400 K in 9 ps and then to 100 K, and relaxed it. r²SCAN in VASP at 420 eV (PAW, Γ point, dipole correction) then relaxed it for up to 12 steps, towards 0.12 eV/Å. Atoms tagged 0 stayed where the potentials put them, and those tagged 2 moved as one body. A threshold shift is the vacuum step of a blank, which is the same stack with a layer of HfO₂, less this stack's. The learned potential is poor for open 4f shells, so it melted Y in place of Gd, and only the DFT relaxation tells the two apart. There Gd is trivalent, with its 4f electrons held in the core, so their levels are left out of the gap. Our DFT code has no PAW file of Eu, Gd or Yb with 4f in the core, so VASP calculated these cells. The undoped ones are our DFT code's.", "check_against_measurements": "This method missed its check: for six elements, differences between mean shifts were 0.32 V off, where 0.25 was allowed and predicting no change gives 0.44. That supports a large change's direction, and not its size. The other quantities are unchecked. Measured with Gd alone, in other stacks: about −0.35 V from a cap of unknown dose, though +0.11 V without the gate's silicon overlayer (Caraveo-Frescas et al., Applied Physics Letters, 2012). No measured shift was compared for Ge.", "limits": "There is no silicon channel, gate metal or fixed charge, and the layer was put at the interface by hand. The potentials have no explicit long-range electrostatics. PET-MAD's energies favour large dipoles more than r²SCAN's do, so it probably exaggerates differences between layers. The slab's free faces can set its gap. The melt's height is fixed by an assumed volume for each oxide, which the added thickness mostly repeats.", "note": "This is one small glass. Its step scatters from glass to glass by 0.6 to 1.2 V, depending on the layer, so only the mean of many is a prediction. A state's shares are of its weight inside VASP's PAW spheres, and another division would give other shares.", "zero_of_the_shifts": "The blank only adds HfO₂ to HfO₂, which should shift nothing, yet its vacuum step lies 0.26 ± 0.05 V from that of the stack with no layer, for an unknown cause. So the zero of these shifts is unsure by about that much, and those from the blank were mostly more negative than the measured ones.", "threshold_shift_of_all_cells_V": {"mean": -0.28, "standard_error": 0.069, "cells": 125, "mean_from_the_stack_with_no_layer": -0.024}, "r2SCAN": {"vacuum_step_hafnia_less_silica_eV": -0.763, "slab_gap_eV": 4.295, "highest_filled_state_shares": {"Si": 0.0, "O": 0.93, "Hf": 0.07, "Ge": 0.0, "Gd": 0.0}, "lowest_empty_state_shares": {"Si": 0.02, "O": 0.27, "Hf": 0.52, "Ge": 0.15, "Gd": 0.05}, "threshold_shift_V": -1.258, "largest_force_left_eV_per_angstrom": 0.193, "dopants": {"Gd": {"effective_coordination_number": 5.07, "oxygen_bond_angstrom": 2.274, "share_of_its_oxygens_on_Si": 0.38, "share_of_its_oxygens_on_Hf": 0.56}, "Ge": {"effective_coordination_number": 3.96, "oxygen_bond_angstrom": 1.761, "share_of_its_oxygens_on_Si": 0.33, "share_of_its_oxygens_on_Hf": 0.53}}, "Si_O_Si_bridges": 42, "oxygens_on_one_Si": 13, "O_O_bonds": 0}, "structure_from_the_learned_potentials": {"cell_angstrom": [10.5, 10.5, 29.0], "elements": "Si O O Si O O Si O O O O O O O O O O O Si Si O Si O O O O Si Si O O Si O O Si Si O Si O Si Si O O O O Si Si O O O O O O O Si Si O O O Si Si Si O O Si O O O Si O O O Si O Hf Hf O Hf O O O Hf O O Hf O O O O O O Hf Hf Hf O O O O Hf O Hf Hf O O Hf Hf O O Hf O Hf Hf O Hf O Hf O Hf O O O O O Hf O O Hf O O O Hf O O O O O O O O O O O Hf O Hf O Ge O Gd O O O Ge O O O Ge Ge O Gd O O O Gd O O Gd", "tags": "1101100101110010011011110110010001000101000001111001001000110110100010101112221221122122211212112222111212211222211211112211221211212112212211121111111111111111111111", "positions_angstrom": [[5.63, 9.559, 11.665], [3.951, 6.488, 9.877], [6.627, 9.704, 5.434], [8.98, 2.467, 12.226], [9.049, 6.064, 11.659], [6.718, 4.893, 7.628], [4.509, 2.993, 8.341], [5.869, 2.974, 9.248], [7.6, 8.615, 7.726], [8.993, 9.599, 14.101], [6.538, 7.321, 9.676], [6.29, 9.82, 10.104], [5.556, 5.339, 5.291], [1.045, 4.351, 5.952], [3.448, 10.098, 9.972], [8.348, 3.036, 8.291], [1.243, 9.675, 5.565], [7.794, 4.772, 9.984], [0.043, 5.94, 10.974], [0.204, 8.68, 6.341], [4.843, 8.13, 11.57], [7.339, 1.363, 16.362], [2.161, 0.08, 12.294], [0.146, 7.053, 9.787], [4.457, 6.346, 7.41], [7.277, 2.615, 15.365], [5.337, 6.867, 10.695], [7.862, 9.688, 6.511], [9.864, 2.401, 6.254], [0.601, 4.488, 10.463], [4.021, 10.445, 8.451], [7.293, 3.114, 5.843], [2.915, 6.08, 5.318], [0.562, 2.921, 9.922], [3.371, 5.82, 8.473], [4.822, 3.277, 6.762], [7.117, 3.914, 8.872], [8.177, 2.218, 17.951], [1.555, 5.878, 6.207], [7.695, 5.148, 11.534], [3.652, 4.265, 8.891], [3.831, 10.454, 5.33], [1.917, 5.953, 7.788], [3.85, 1.557, 8.54], [6.113, 4.17, 6.289], [2.073, 0.185, 10.688], [8.826, 8.924, 9.91], [2.632, 5.365, 13.845], [4.892, 0.182, 12.535], [1.891, 1.73, 6.183], [5.171, 9.845, 7.469], [1.638, 1.715, 10.296], [8.015, 0.734, 6.999], [0.844, 2.901, 6.688], [1.279, 6.247, 13.714], [9.223, 9.119, 5.833], [2.683, 10.059, 7.615], [0.941, 3.118, 8.301], [10.373, 8.62, 9.477], [7.289, 8.719, 9.346], [2.395, 0.167, 6.128], [1.042, 6.492, 12.11], [6.793, 0.164, 15.135], [8.362, 2.306, 6.82], [0.787, 9.603, 10.458], [4.749, 7.971, 5.411], [0.517, 7.113, 5.95], [4.431, 6.442, 5.796], [0.05, 5.532, 14.446], [0.293, 8.938, 7.948], [9.704, 2.407, 10.721], [5.069, 9.499, 5.87], [6.112, 1.118, 17.479], [6.777, 2.215, 19.531], [9.393, 0.493, 18.413], [4.058, 9.164, 21.89], [5.175, 7.416, 22.179], [6.54, 0.413, 23.651], [8.877, 0.615, 16.325], [4.056, 5.669, 21.89], [5.173, 0.414, 22.176], [5.062, 9.134, 18.384], [5.846, 3.883, 17.324], [7.839, 9.158, 23.279], [4.058, 2.166, 21.888], [3.324, 2.398, 18.55], [9.308, 5.662, 21.89], [6.584, 2.158, 21.692], [8.983, 0.408, 23.701], [3.078, 4.591, 16.574], [5.004, 7.636, 17.06], [2.59, 9.163, 23.283], [4.014, 4.334, 18.288], [3.734, 3.916, 23.702], [6.655, 7.938, 16.063], [2.551, 5.107, 19.377], [8.983, 3.907, 23.7], [5.173, 3.917, 22.176], [8.988, 7.41, 23.707], [7.835, 2.158, 23.277], [4.183, 0.506, 18.09], [0.294, 7.359, 20.042], [5.0, 4.008, 14.564], [2.588, 2.165, 23.278], [8.289, 8.981, 16.046], [1.292, 3.915, 23.652], [9.31, 9.158, 21.89], [1.297, 9.161, 19.553], [1.233, 10.47, 14.809], [10.427, 7.41, 22.182], [10.423, 3.91, 22.177], [1.339, 9.153, 21.699], [7.838, 5.659, 23.279], [0.36, 2.002, 17.963], [6.74, 9.398, 19.572], [3.739, 7.417, 23.709], [1.554, 2.063, 19.582], [5.406, 0.576, 20.0], [8.108, 9.348, 18.055], [5.394, 3.879, 19.946], [6.586, 9.156, 21.695], [6.546, 7.41, 23.653], [9.301, 5.675, 16.017], [5.111, 6.112, 18.351], [6.542, 3.913, 23.651], [2.587, 5.665, 23.282], [3.445, 10.453, 16.373], [1.334, 2.158, 21.694], [9.74, 3.735, 16.344], [9.507, 3.859, 18.409], [6.586, 5.66, 21.694], [9.738, 7.685, 16.098], [1.336, 5.659, 21.697], [0.252, 3.63, 19.999], [8.014, 3.798, 12.376], [3.734, 0.416, 23.701], [9.307, 2.157, 21.887], [0.271, 5.51, 17.837], [1.296, 7.409, 23.658], [1.292, 0.415, 23.652], [0.186, 0.451, 20.078], [6.824, 5.519, 19.41], [6.824, 7.449, 19.868], [10.424, 0.409, 22.177], [7.933, 1.205, 12.342], [6.383, 4.094, 15.66], [7.482, 5.362, 15.25], [0.438, 9.428, 13.087], [2.658, 0.126, 19.403], [2.511, 2.584, 14.681], [10.058, 2.262, 13.392], [3.286, 4.162, 14.919], [6.178, 5.793, 11.668], [6.948, 9.161, 12.559], [1.37, 7.811, 14.181], [1.307, 6.255, 19.016], [7.563, 10.472, 13.51], [0.347, 9.642, 17.867], [1.675, 8.683, 16.225], [8.221, 5.482, 17.956], [7.992, 3.826, 19.884], [2.196, 7.721, 18.392], [3.36, 0.594, 14.143], [3.516, 7.623, 15.923], [7.984, 0.56, 19.915], [0.314, 2.088, 15.363]]}, "structure_after_r2SCAN": {"cell_angstrom": [10.5, 10.5, 29.0], "elements": "Si O O Si O O Si O O O O O O O O O O O Si Si O Si O O O O Si Si O O Si O O Si Si O Si O Si Si O O O O Si Si O O O O O O O Si Si O O O Si Si Si O O Si O O O Si O O O Si O Hf Hf O Hf O O O Hf O O Hf O O O O O O Hf Hf Hf O O O O Hf O Hf Hf O O Hf Hf O O Hf O Hf Hf O Hf O Hf O Hf O O O O O Hf O O Hf O O O Hf O O O O O O O O O O O Hf O Hf O Ge O Gd O O O Ge O O O Ge Ge O Gd O O O Gd O O Gd", "tags": "1101100101110010011011110110010001000101000001111001001000110110100010101112221221122122211212112222111212211222211211112211221211212112212211121111111111111111111111", "positions_angstrom": [[5.858, 9.552, 11.657], [4.008, 6.485, 9.883], [6.627, 9.704, 5.434], [9.141, 2.495, 12.174], [9.188, 6.003, 11.656], [6.718, 4.893, 7.628], [4.509, 2.993, 8.341], [5.865, 2.982, 9.249], [7.6, 8.615, 7.726], [9.451, 9.521, 13.893], [6.591, 7.299, 9.661], [6.449, 9.811, 10.1], [5.556, 5.339, 5.291], [1.045, 4.351, 5.952], [3.518, 10.067, 9.952], [8.348, 3.036, 8.291], [1.243, 9.675, 5.565], [7.809, 4.784, 9.97], [0.19, 5.943, 10.997], [0.204, 8.68, 6.341], [4.985, 8.166, 11.578], [8.056, 1.394, 16.24], [2.37, 0.131, 12.225], [0.273, 7.054, 9.808], [4.457, 6.346, 7.41], [7.988, 2.55, 15.121], [5.405, 6.865, 10.708], [7.862, 9.688, 6.511], [9.864, 2.401, 6.254], [0.767, 4.499, 10.494], [4.021, 10.445, 8.451], [7.293, 3.114, 5.843], [2.915, 6.08, 5.318], [0.649, 2.949, 9.916], [3.371, 5.82, 8.473], [4.822, 3.277, 6.762], [7.117, 3.914, 8.872], [8.944, 2.289, 17.786], [1.555, 5.878, 6.207], [7.786, 5.139, 11.53], [3.652, 4.265, 8.891], [3.831, 10.454, 5.33], [1.917, 5.953, 7.788], [3.85, 1.557, 8.54], [6.113, 4.17, 6.289], [2.161, 0.212, 10.647], [8.907, 8.861, 9.9], [3.228, 5.308, 13.459], [5.177, 0.267, 12.415], [1.891, 1.73, 6.183], [5.171, 9.845, 7.469], [1.708, 1.728, 10.266], [8.015, 0.734, 6.999], [0.844, 2.901, 6.688], [1.871, 6.19, 13.577], [9.223, 9.119, 5.833], [2.683, 10.059, 7.615], [0.941, 3.118, 8.301], [10.456, 8.608, 9.491], [7.374, 8.676, 9.342], [2.395, 0.167, 6.128], [1.221, 6.561, 12.096], [7.43, 0.105, 15.16], [8.362, 2.306, 6.82], [0.892, 9.6, 10.445], [4.749, 7.971, 5.411], [0.517, 7.113, 5.95], [4.431, 6.442, 5.796], [0.736, 5.46, 14.423], [0.293, 8.938, 7.948], [9.76, 2.467, 10.63], [5.069, 9.499, 5.87], [6.881, 1.209, 17.406], [7.595, 2.279, 19.365], [10.182, 0.568, 18.269], [4.988, 9.261, 21.689], [6.105, 7.513, 21.978], [7.47, 0.51, 23.45], [9.601, 0.659, 16.171], [4.986, 5.766, 21.689], [6.103, 0.511, 21.975], [5.885, 9.253, 18.063], [6.435, 3.798, 16.901], [8.769, 9.255, 23.078], [4.988, 2.264, 21.687], [4.098, 2.48, 18.333], [10.238, 5.759, 21.689], [7.514, 2.256, 21.491], [9.913, 0.505, 23.5], [3.812, 4.755, 16.276], [5.889, 7.69, 16.836], [3.52, 9.26, 23.082], [4.795, 4.384, 17.963], [4.664, 4.013, 23.501], [7.606, 7.844, 15.912], [3.378, 5.174, 19.1], [9.913, 4.004, 23.499], [6.103, 4.014, 21.975], [9.918, 7.507, 23.506], [8.765, 2.255, 23.076], [4.937, 0.587, 17.875], [1.137, 7.454, 19.876], [5.591, 3.865, 14.205], [3.517, 2.262, 23.077], [9.107, 9.027, 15.944], [2.221, 4.012, 23.451], [10.24, 9.255, 21.689], [2.112, 9.248, 19.368], [1.706, 10.402, 14.716], [11.357, 7.507, 21.981], [11.353, 4.007, 21.976], [2.268, 9.25, 21.498], [8.768, 5.756, 23.078], [1.084, 2.109, 17.804], [7.474, 9.485, 19.383], [4.669, 7.514, 23.508], [2.35, 2.163, 19.369], [6.221, 0.634, 19.83], [8.882, 9.382, 17.944], [6.225, 3.974, 19.683], [7.516, 9.253, 21.494], [7.476, 7.507, 23.452], [9.838, 5.756, 15.863], [5.954, 6.087, 18.016], [7.471, 4.01, 23.45], [3.517, 5.762, 23.081], [4.068, 10.628, 16.214], [2.264, 2.256, 21.493], [10.316, 3.863, 16.235], [10.275, 3.967, 18.273], [7.515, 5.757, 21.493], [10.52, 7.716, 15.841], [2.266, 5.756, 21.496], [1.096, 3.729, 19.816], [8.084, 3.759, 12.335], [4.664, 0.513, 23.5], [10.237, 2.254, 21.686], [0.983, 5.61, 17.714], [2.226, 7.506, 23.456], [2.222, 0.512, 23.451], [1.023, 0.547, 19.889], [7.55, 5.614, 19.272], [7.174, 7.541, 19.768], [11.354, 0.506, 21.976], [8.209, 1.16, 12.321], [7.014, 4.01, 15.27], [8.11, 5.314, 14.951], [0.935, 9.164, 13.032], [3.462, 0.199, 19.191], [2.965, 2.693, 14.515], [10.339, 2.437, 13.23], [3.904, 4.194, 14.638], [6.283, 5.818, 11.69], [7.152, 9.125, 12.579], [2.188, 7.704, 14.071], [2.111, 6.32, 18.839], [7.966, 10.378, 13.455], [1.078, 9.681, 17.725], [2.453, 8.691, 16.076], [8.911, 5.607, 17.796], [8.785, 3.933, 19.7], [3.006, 7.798, 18.214], [3.745, 0.684, 14.011], [4.44, 7.847, 15.686], [8.79, 0.631, 19.741], [0.76, 2.21, 15.135]]}, "run_times": ["melt and quench of 2 cells with the learned potential PET-MAD, 64 runs (166 atoms): 2,104 to 4,694 s each on 4 vCPUs (AMD EPYC, Intel Xeon).", "r²SCAN relaxation in VASP, 128 runs (166 atoms): 551 to 18,823 s each on 16 vCPUs (AMD EPYC, Intel Xeon).", "HSE06 single point in VASP, 4 runs (166 atoms): 1,430 to 2,333 s each on 16 vCPUs (AMD EPYC, Intel Xeon)."]}